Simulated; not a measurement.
{"formula": "Mg6GaO8", "space_group": "Fm-3m", "property": "plasma frequency and Fermi velocity", "method": {"name": "r²SCAN", "program": "The DFT code and BoltzTraP2 26.3.1", "known_error": "In our tests on 28 metals, its plasma frequencies missed the measured ones by 13% in the median and were mostly too high, most of all in the magnets Fe and FeSn, at 1.7 and 2.6 times the measured."}, "notes": ["BoltzTraP2 interpolated the bands from 56 irreducible k-points. The sums over the Fermi surface are at 300 K, without spin–orbit coupling. The plasma frequency is Drude's, unscreened. All electrons are taken to have one mean free path λ, which isn't calculated. Correlations that make electrons heavier are left out.", "These are the figures of the magnetic order that is given, and can change much with that order.", "The remaining notes are on the crystal's structure and ground state.", "Without a U, r²SCAN can turn an insulating oxide or halide with moments into a metal.", "r²SCAN can give a metal moments that are too large, or that the real one lacks, and can choose the wrong order."], "values": {"plasma_frequency_eV": 1.05, "rms_fermi_velocity_1e5_m_per_s": 1.18, "resistivity_times_mean_free_path_1e-16_ohm_m2": 62.5, "spin_polarisation_of_current_percent": -100}, "structure": {"cell": {"a": 8.4}, "sites": [["Mg", "24d", 0, 0.25, 0.25], ["Ga", "4a", 0, 0, 0], ["O", "8c", 0.25, 0.25, 0.25], ["O", "24e", 0.2342, 0, 0]], "relaxed_in": "r²SCAN", "starting_structure": "a calculated one from the Alexandria database"}, "ground_state": {"method": "r²SCAN", "program": "dft", "energy_above_hull_meV_per_atom": 106, "magnetic_order": "ferromagnetic"}, "notes_on_the_results": {"notes": ["The mean plasma frequency is 0.00 eV for the majority spin and 1.05 eV for the minority spin, which add in squares. In these sums the two spins have 0.00 and 0.30 states per eV and atom. With one relaxation time, the current's spin polarisation is 100%, in favour of the minority spin.", "The remaining notes are on the crystal's structure and ground state.", "The ground state's Fermi level lies about 0.3 eV below a gap of about 5.1 eV, with 1 hole between them for every 15 atoms."]}, "run_times": {"this_property": ["r²SCAN single point with band energies, 3 runs (15 atoms, 9×9×9 k-mesh, spin-polarised): from 9 s (bands at 29 k-points) to 21 s (bands at 320 k-points) on 16 vCPUs (AMD EPYC), summing to 40 s.", "BoltzTraP2, band interpolation and Boltzmann transport, 2 runs (15 atoms, 10 bands): 4 s (29 irreducible k-points) and 4 s (56 irreducible k-points) on 4 vCPUs (AMD EPYC).", "Together these used 11 vCPU-minutes."]}}